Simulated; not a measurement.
{"formula": "YB3O6", "space_group": "Ibam", "property": "point defect", "of": {"defect": "Cl on O's site", "site": ["O", "8j", 0.0664, 0.1588, 0]}, "method": {"name": "r²SCAN supercell at one k-point, searched from several starting structures in PBEsol, corrected for its size, and set against HSE06's band edges", "program": "VASP 6.6.1, with our DFT code for the band edges and the permittivity, and pydefect 0.10.1 for the correction"}, "notes": ["The remaining notes are on the crystal's structure and ground state.", "The gap in r²SCAN is typically 20 to 30% too narrow, by our tests."], "caution": "Some of these results are doubtful; see the notes after them.", "values": {"host_band_gap_eV": 6.93, "stable_charges": [1, -1], "transition_levels": [{"charges": "+1/-1", "above_valence_band_eV": 4.89, "below_conduction_band_eV": 2.04}], "formation_energy_with_fermi_level_at_valence_band_top_eV": {"+1": -1.83, "0": 3.86, "-1": 7.95}, "formation_energy_with_fermi_level_in_mid_gap_eV": 1.64, "growth_for_these_energies": {"favours_the_defect": "most", "chemical_potentials_from_elements_at_0_K_eV": {"Cl": -2.08, "O": -4.13}, "in_equilibrium_with": ["solid YBO₃ from the Materials Project", "solid YB₅O₉ from the Materials Project", "solid B₆O from the Materials Project", "solid Y₂B₂O₅Cl₂ (structure by analogy)"]}}, "structure": {"cell": {"a": 6.062, "b": 8.327, "c": 7.759}, "sites": [["Y", "4a", 0, 0, 0.25], ["B", "4b", 0.5, 0, 0.25], ["B", "8j", 0.1199, 0.3142, 0], ["O", "8j", 0.0664, 0.1588, 0], ["O", "16k", 0.1529, 0.3997, 0.1519]], "relaxed_in": "r²SCAN", "starting_structure": "a calculated one from the Materials Project"}, "ground_state": {"method": "r²SCAN", "program": "our DFT code", "energy_above_hull_meV_per_atom": 0, "magnetic_order": "none"}, "notes_on_the_results": {"notes": ["Charges from +1 to −1 were calculated, in a supercell of 80 atoms whose images lie 9.8 Å apart. There, at one mean-value k-point, away from Γ, VASP relaxed 13 defect structures with PBEsol, and then, with r²SCAN, the best at each charge that the defect held. A relaxation stops, often at its first step in the second functional, once it is predicted to gain under 4 meV more in the first or 8 meV in the second, and that gain is counted. One that runs out of steps may have up to 50 meV left. The size correction (after Kumagai and Oba) uses a static permittivity of 7.4 to 8.9 by axis. Of three sites it is on the one that is lowest at a charge of +1, by 1.27 and 1.29 eV in PBEsol. Its other charges were started only there, and on another site its levels may differ.", "Aligned by the mean electrostatic potential, HSE06's valence-band top lies 0.90 eV below r²SCAN's, and its conduction-band bottom 0.40 eV above r²SCAN's, whose gap is 5.63 eV with the supercell's settings. Unless it is said below, a deep level stays put while those edges move, so its depth changes by that edge's shift.", "The level (+1/−1) takes more than one electron at once (negative U), and there the charge 0 lies 0.80 eV higher.", "At a charge of +1, it has 1 B at 1.95 Å and 2 Y at 2.64 to 2.69 Å, where O had 1 B at 1.33 Å and 2 Y at 2.38 Å, and one B atom has moved 0.9 Å away from the defect's site. At a charge of −1, it has 2 Y at 2.62 Å, 7 O at 2.72 to 3.11 Å and 1 B at 2.78 Å, where O had 2 B at 1.33 to 2.72 Å, 2 Y at 2.38 Å and 7 O at 2.39 to 2.99 Å (of which 1 B is now 3.32 Å away), and one B atom has moved 2.2 Å away from the defect's site.", "Cl₂ and O₂ are taken as no richer than at 1000 K and 1 bar, and all else is at 0 K. With the Fermi level less than 1.83 eV above the valence-band top its energy is below zero, so it would form until it had pushed the Fermi level back.", "Only the nearest neighbours are listed, so longer bonds may be left out. HSE06 often makes so wide a gap too narrow, by a few tenths of an eV or, in the widest, by over 2 eV, so levels may lie further from one edge or both than is given, and one just inside the true gap may be missed. The edges' error also passes into the formation energies of charged states, and of those with a shallow or localised carrier.", "Another form of this crystal is 1 meV per atom lower, so this one may be unstable to a distortion that this supercell can't hold.", "The remaining notes are on the crystal's structure and ground state.", "The crystal's relaxation began in space group C2/c with 20 atoms in the primitive cell, and ended within 0.03 Å of the higher symmetry of space group Ibam."], "on_the_method": {"known_error": "Twenty donors' levels were 0.15 eV from measured ones on average, but the seven deeper than 0.1 eV were 0.4 off and the worst 1.4; formation energies were 0.5 eV off for Schottky and Frenkel pairs, nearly all in halides, and a like calculation of neutral oxygen vacancies was 0.8 eV off."}}, "run_times": {"this_property": ["Our DFT code, r²SCAN single point (20 atoms, 45 k-points): 13 s on 4 vCPUs (Intel Xeon).", "Our DFT code, r²SCAN single point (20 atoms, 6×6×6 k-mesh): 7 s on 16 vCPUs (AMD EPYC).", "Our DFT code, HSE06 single point with band energies (20 atoms, 3×3×3 k-mesh, bands at 1 k-point): 21 s on 16 vCPUs (AMD EPYC).", "Our DFT code, r²SCAN single point with band energies (20 atoms, 100 k-points, bands at 4 k-points): 10 s on 4 vCPUs (Intel Xeon).", "Our DFT code, r²SCAN DFPT Γ-point phonons, permittivity and Born charges with their ground state (20 atoms, 45 k-points, further k-points of its own for the field's response): 19 s on 16 vCPUs (AMD EPYC).", "pydefect, finite-size charge corrections, 16 runs: 2 to 4 s each on 4 vCPUs (AMD EPYC), summing to 46 s.", "Its runs, timed or not, include those on the perfect crystal, and any on an element, but not those behind its hull of competing phases."]}}